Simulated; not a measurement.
{"formula": "CaAu2", "space_group": "Imma", "property": "surface energy and work function", "of": {"face": "(0 0 1)", "termination": "Ca, with 2 Au at 0.98 Å beneath it as cut"}, "method": {"name": "r²SCAN on a slab", "program": "dft", "known_error": "In our r²SCAN tests, work functions were 0.2 eV too low on average and up to 0.7 (37 faces of 16 crystals), and five elements' mean surface energies within 21% of measurement; compounds' are untested."}, "notes": ["The surface stress is rough: in our test on one face of a metal, it went from 0.8 to 1.9 N/m with the mesh and the thickness.", "The cut breaks 36.9 Ca–Au (3.21 to 3.48 Å), 6.1 Au–Au (2.71 Å) and 6.1 Ca–Ca (3.61 Å) bonds per nm², for the two new faces together.", "The slab is bare and stoichiometric. A learned potential (PET-OMat) chose its cut and starting positions, from which r²SCAN relaxed it. A reconstruction may have been missed, and no other thickness was tried.", "The values leave out spin–orbit coupling."], "caution": "The crystal's structure or ground state is in some doubt; see the notes after the results.", "values": {"surface_energy_J_per_m2": 0.95, "work_function_eV": 2.84, "tensile_surface_stress_averaged_over_directions_N_per_m": 0.7, "outer_atoms_move_out_from_slab_middle_A": {"Ca": -0.35}}, "structure": {"cell": {"a": 4.599, "b": 7.076, "c": 8.244}, "sites": [["Ca", "4e", 0, 0.25, 0.0423], ["Au", "8h", 0, 0.04, 0.6608]], "relaxed_in": "r²SCAN", "starting_structure": "a measured one from the Crystallography Open Database", "slab": {"atoms": 24, "thickness_A": 16.5, "surface_cell": {"a": 4.6, "b": 7.08, "gamma": 90.0}}}, "ground_state": {"method": "r²SCAN", "program": "dft", "energy_above_hull_meV_per_atom": 0, "magnetic_order": "none"}, "notes_on_the_results": {"notes": ["Another cut of this face gives 0.96 J/m².", "The remaining notes are on the crystal's structure and ground state.", "Learned potentials relaxed some other structures of this formula and put them higher, and DFT didn't calculate them, so one may still be lower."]}, "run_times": {"this_property": ["The learned potential PET-OMat, first guess at the structure, which DFT may not use (6 atoms): 11 s on 4 vCPUs (AMD EPYC).", "The learned potential PET-OMat, screening and relaxations of candidate slabs, 4 runs (at most 112 atoms): from 42 s (1 face) to 2.6 min (12 faces) on 16 vCPUs (AMD EPYC), summing to 4.9 min.", "r²SCAN relaxation in a fixed cell, 6 runs (cell with vacuum, 4 steps): from 26 s (18 atoms, 64 k-points) to 50 s (24 atoms, 48 k-points) on 16 vCPUs (AMD EPYC), summing to 3.6 min.", "r²SCAN single point, 9 runs: from 18 s (6 atoms, 1,536 k-points) to 1.8 min (24 atoms, 96 k-points, cell with vacuum) on 16 vCPUs (AMD EPYC), summing to 6.6 min.", "Together these used 4.1 vCPU-hours.", "These runs were for 6 cuts of its faces together."]}}